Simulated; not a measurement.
{"formula": "Y4Ir3Ag", "space_group": "P4/mmm", "property": "magnetic ground state among collinear orders", "method": {"name": "r²SCAN", "program": "dft", "known_error": "On metals with no moment on V to Ni or in an f shell in our tests, it told rightly whether a magnet has a net moment or is an antiferromagnet in 4 of 7, gave moments to 7 of 18 that have no magnetic order, and made weak magnets' moments several times too large. Its competing phases and elements may have used any of our builds. Put on one zero, their energies agreed within 0.13 meV per atom in nine of ten, but about one magnetic run in fifty ended in another state."}, "notes": ["The moments are spins alone, and a site's is that within a sphere whose radius is about 0.4 of its atom's shortest bond.", "A label such as Ir1 counts that element's sites, in the structure's order.", "The values with spin–orbit coupling rest on a further run, with no atom moved and the spins started along c. All the others leave it out."], "caution": "Some of these results are doubtful; see the notes after them.", "values": {"magnetic_order": "antiferromagnetic", "kind_of_order_is_decided_in_this_method": false, "net_moment_μB_per_formula_unit": 0.0, "site_moments_μB": {"Ir1": [0.11, -0.11], "Ir2": [0.12, -0.12]}, "with_spin_orbit": {"sizes_of_spin_moments_μB": {"Ir": {"from": 0.0, "to": 0.25}}}, "without_it_on_the_same_k_points": {"sizes_of_spin_moments_μB": {"Ir": {"from": 0.0, "to": 0.25}}}, "list_of_orders": [{"order": "the ground state's order (spins opposed in all of the Ir1–Ir1 pairs at 4.89 Å and none at 6.92 Å)", "energy_meV_per_magnetic_atom": -1.3}, {"order": "parallel spins", "energy_meV_per_magnetic_atom": 0}, {"order": "spins opposed in none of the Ir1–Ir1 pairs at 4.89 Å and 1/3 at 6.92 Å", "energy_meV_per_magnetic_atom": 2.6}, {"order": "no moments", "energy_meV_per_magnetic_atom": 7.8}]}, "structure": {"cell": {"a": 4.901, "c": 6.909}, "sites": [["Y", "4i", 0, 0.5, 0.2415], ["Ir", "1a", 0, 0, 0], ["Ir", "1b", 0, 0, 0.5], ["Ir", "1c", 0.5, 0.5, 0], ["Ag", "1d", 0.5, 0.5, 0.5]], "relaxed_in": "r²SCAN", "starting_structure": "a calculated one from the Alexandria database"}, "ground_state": {"method": "r²SCAN", "program": "dft", "energy_above_hull_meV_per_atom": 26}, "notes_on_the_results": {"notes": ["By their coarse meshes of k-points, the list's energies can be several meV off.", "The crystal lies 26 meV per atom above another structure of this formula, one built by analogy with a form of Dy₄Ir₃Ag, in space group R-3m.", "The magnetic order is undecided, since the lowest states are too close to rank with confidence. The values are for one of them. Spins are parallel out to 3.45 Å, and opposed in all of the Ir1–Ir1 pairs at 4.90 Å and in all of the Ir2–Ir2 pairs at 4.90 Å. The spins form alternating (110) layers, 3.5 Å apart. DFT often gives a metal weak moments that the real one lacks, so this one's may not be real.", "This is the lowest state found from seven collinear starts. The list's distances and energies, per magnetic atom, are from rougher runs with fewer k-points, on the structure relaxed from parallel spins. With the two compared states relaxed and with the full k-points, this state lies 1.7 meV per magnetic atom below parallel spins. The atoms that count as magnetic here are 2/3 of the Ir."]}}